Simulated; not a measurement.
{"film": "amorphous In–Ga oxide (In:Ga = 1:5)", "defect": "an added H₂ molecule", "series": "H₂ molecules in amorphous In–Ga oxide (In:Ga = 1:5), from site to site", "method": "Plane-wave PAW DFT in our DFT code, at the one k-point (¼, ¼, ¼) and at the film's own fixed lattice. r²SCAN found the structures, with the middle of a smooth cutoff at 330 eV in the searches and then at 540 eV. HSE06, DD-PBE0 and HISS are single points at those structures, at 510 eV. DD-PBE0 has 1/ε∞ = 0.298 of exact exchange, by the film's calculated ε∞, and HISS is a double range-separated hybrid. An even number of electrons was relaxed without spin, and then tested for a lower magnetic state in r²SCAN, but in the hybrids only at saddles with a narrow gap. \"HSE06, relaxed\" is no single point, but has each structure converged again in HSE06. At each charge DFT relaxed starting structures about the site, and for a full shell that stayed there a learned potential proposed more. The lowest form at the site was taken, which needn't be the lowest in the cell. Where hops were searched, it then settled, step by step, into any lower minimum that it reaches with its electrons kept, either over less than 0.2 eV or, if that minimum is no hop away, by a way no higher than its lowest hop. Values are for the settled form unless they say otherwise. Only intact H₂ was searched, and a split pair may lie lower. Its turning is treated as a harmonic vibration, which is crude in a wide void. A formation energy has the Fermi level at the conduction edge, counts O from ½O₂ and H from ½H₂ at rest, and has Kumagai and Oba's correction for a charge's images. A level (q/q′) is the Fermi level at which those charges tie. Levels are counted from the same method's conduction edge in the perfect cell, with its atoms at rest, so a negative one is in the gap and a positive one in the band. That edge is at Γ, from a 2×2×2 mesh. Electrons that spread over more than a quarter of the atoms are the band's, and give no value. Atoms' shares and charges, lengths and harmonic wavenumbers are r²SCAN's. A free energy adds the ideal gas and three modes for each atom that comes or goes, and no other change in the film's vibrations or edges. To see whether the glass itself had relaxed, each full shell's form was undone, with any missing O put back in the best of up to 25 holes. A form one hop away wasn't, and may include such a gain. It's the end of one of the lowest few hops, and others may end lower. In, Ga and Zn count as bonded to O within 2.65, 2.35 and 2.5 Å, and to H within 2.45, 2.2 and 2.25. A bond to O is broken or made if it passes that by 0.15 Å on both sides. Coordinates are in Å from the O, the vacant site, the H or the middle of two H.", "film's_making": "The film is modelled by 8 cubic, periodic and stoichiometric cells of 180 atoms, with no surface and no hydrogen of their own. A learned potential cooled each from a melt, at 10 K/ps from 1,900 to 700 K, at no pressure. r²SCAN relaxed the cells to zero pressure, though a cube keeps a shear stress of about 1 GPa, and aged them: it put a vacancy (neutral, and +2) or a proton at each O, or a hydride beside each metal atom, relaxed, undid that and relaxed again, and kept any form that was over 0.04 eV lower with no O–O or metal–metal bond. A wider search can still find lower ones. A sputtered or ALD film isn't made so, and its structure may differ.", "known_errors": "At 34 sites r²SCAN's search was repeated with twice the effort and another seed. Of their 60 forms, 49 kept their energy within 0.05 eV. Seven came out lower, by up to 0.4 eV (about 30% of r²SCAN's gap), and four higher, by up to 0.75. Forms in five compositions were relaxed again in cells eight times as large, in r²SCAN at the lower cutoff and with no new search. Some bare vacancies then gave their electrons to the band, and fell by 0.4 to 1.5 eV (30% of r²SCAN's gap or more), so the small cell can hold forms that a film wouldn't. They were all three neutral ones whose filled level lay within 0.3 eV of the conduction edge, three of 13 from there to 0.7, and seven of nine at +1 within 0.6, but none of 13 deeper forms. With electrons kept at the defect, 39 levels moved by 0.05 eV (root mean square; 4% of that gap), and 81 formation energies by 0.06, but 20 others, in which more than five atoms move over 0.5 Å, by 0.18 (15%). At the same structures, 16 r²SCAN levels differed in VASP by 0.04 eV, and 40 formation energies by 0.07 (root mean squares; 3 and 5% of the gap). From each method's conduction edge, 29 levels lay on average 0.57 eV higher in r²SCAN than in the RPA with G₀W₀'s edge, and 0.40 higher in HSE06 (19 and 14% of G₀W₀'s gap). DD-PBE0's and HISS's differed from the RPA's by 2 and 5% of it (root mean squares), though their gaps are 17% wider.", "lab_check": "We found no measured energy of H₂ in such a film, so that is unchecked. In crystalline ZnO, r²SCAN's harmonic H–H stretch was 1.4% under the one that measured lines imply.", "cell": {"atoms": "In12 Ga60 O108", "side_Å": 12.94, "film's_density_g/cm³": 5.5}, "site": "cell 7, site 156, an O that was chosen beside its cell's widest void", "cell's_gap_eV": {"r²SCAN": 2.04, "HSE06": 3.14, "DD-PBE0": 4.32, "HISS": 4.13, "HSE06, relaxed": 3.17}, "charges": [{"charge": "0", "starting_structures": "30, of which 8 went to another place or bonding", "hydrogen_is": "H₂", "hydrogen": [{"nearest_O_Å": 2.557, "other_H_Å": 0.746, "Bader_charge_e": -0.06}, {"nearest_O_Å": 2.449, "other_H_Å": 0.746, "Bader_charge_e": 0.05}], "from_the_chosen_site_Å": 2.82, "film's_change": {"furthest_move": "O by 0.05 Å"}, "atoms_within_3.5_Å_xyz": "H 0.05 -0.32 0.18; H -0.05 0.32 -0.18; O -2.56 0.09 -0.65; Ga -2.36 0.11 1.22; Ga 0.75 -1.55 -2.18; O 1.77 0.04 -2.14; O 0.42 2.48 -1.23; O -1.40 1.42 1.99; O 1.49 -2.31 -0.71; O 2.35 1.36 0.84; O 1.16 -1.38 2.23; Ga 1.91 0.25 2.38; O -0.82 -0.89 -2.96; O -2.07 -1.57 1.87; Ga 3.06 0.53 -0.86; Ga 1.26 -2.81 1.01; O -1.60 -2.77 -1.24; Ga -2.45 -1.24 -2.06", "H's_wavenumbers_cm⁻¹": [4338, 518, 494, 392, 359, 322], "formation_energy_eV": {"r²SCAN": 0.09, "HSE06": 0.21, "DD-PBE0": 0.19, "HISS": 0.15, "HSE06, relaxed": 0.21}, "to_add_for_a_free_energy_eV": {"for its H, against 0.05 bar of H₂": {"100 °C": 0.6, "250 °C": 0.81, "400 °C": 1.01}}}], "note_on_the_runs": "A run of rough relaxations has up to four, with the time of all and the steps of the longest.", "run_times": ["rough r²SCAN relaxations of a search, in our DFT code, 9 runs (180 to 182 atoms): 64 to 3,532 s each on 4 vCPUs (AMD EPYC, Intel Xeon).", "relaxations with a learned potential, and not DFT (182 atoms): 6 s on one shared H100.", "r²SCAN relaxation and single point, in our DFT code (182 atoms): 1,281 s on 8 vCPUs (Intel Xeon).", "single points in HSE06, DD-PBE0, HISS, with the search for lower states, in our DFT code (182 atoms): 60 s on one H100.", "HSE06 relaxation and single point, in our DFT code (182 atoms): 28 s on one H100.", "r²SCAN force constants by finite differences, in our DFT code (182 atoms): 413 s on 8 vCPUs (AMD EPYC).", "the molecule H₂ in each method, in our DFT code (2 atoms): 52 s on one H200.", "rough r²SCAN relaxations of a search, in our DFT code (180 atoms): 9 s on one H200.", "r²SCAN relaxation and single point, in our DFT code (180 atoms): 15 s on one H200.", "single points in HSE06, DD-PBE0, HISS, with the search for lower states, in our DFT code (180 atoms): 36 s on one H200.", "HSE06 relaxation and single point, in our DFT code (180 atoms): 20 s on one H200.", "single points in r²SCAN, HSE06, DD-PBE0, HISS, with the search for lower states, in our DFT code (180 atoms): 120 s on one H200.", "single points in HSE06, with the search for lower states, in our DFT code (180 atoms): 35 s on one H200."]}